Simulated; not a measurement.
{"formula": "Au8GaSb2", "space_group": "C2/m", "property": "optical response and colour of a metal", "method": {"name": "r²SCAN", "program": "dft", "known_error": "In our tests on 21 metals, its reflectance near 633 nm missed the measured one by 4 percentage points in the median, but by 19 to 28 in copper, TiN and AuAl₂, and in an earlier test by 38 in VN."}, "notes": ["The spectrum is that of independent particles, without local fields or spin–orbit coupling. The free electrons' damping isn't calculated, but taken as 0.1 eV. The transitions between bands are smeared by 0.1 eV, and their lifetimes, which would smooth peaks and dips, are left out.", "A reflectance is a flat surface's at normal incidence, and the colour is that of its mirror reflection in daylight. They and ε are means over polarisations. The film is free-standing and has that mean ε, and the sunlight is AM1.5G. The sphere is far smaller than the wavelength, and a value for a range is a mean over photon energy.", "r²SCAN puts the filled d bands of Au too high, so any transitions from them begin too low, in a true metal by some tenths of an eV.", "The lowest plasmon is taken as the first energy at which ε₁ rises through zero with an ε₂ under 2, or under 5 if that zero is sharp. The strongest peak of energy loss can lie far higher. Over 8 eV ε₁ often grazes zero, so the plasmon can be many eV wide, and another zero could have counted. Its energy hasn't been tested against measurement."], "structure": {"cell": {"a": 18.418, "b": 3.739, "c": 6.653, "beta": 95.6}, "sites": [["Au", "4i", 0.0768, 0, 0.4583], ["Au", "4i", 0.1798, 0, 0.1772], ["Au", "4i", 0.3076, 0, 0.5058], ["Au", "4i", 0.4811, 0, 0.2588], ["Ga", "2a", 0, 0, 0], ["Sb", "4i", 0.3376, 0, 0.1116]], "relaxed_in": "r²SCAN", "starting_structure": "a calculated one from the Alexandria database"}, "values": {"unscreened_plasma_energy_of_free_electrons_eV": 4.97, "least_unscreened_plasma_energy_over_polarisations_eV": 4.41, "polarisation_of_plasmon_and_onset": "in the direction in which the crystal conducts best", "lowest_plasmon_eV": 10.67, "interband_onset_eV": null, "reflectance_percent": {"450 nm": 64, "550 nm": 68, "633 nm": 71, "650 nm": 71}, "permittivity_at_633_nm": {"ε1": -15, "ε2": 21}, "interband_ε2": {"0.5 eV": 103, "0.75 eV": 62, "1 eV": 52, "1.25 eV": 44, "1.5 eV": 34, "2 eV": 20, "3 eV": 10, "5 eV": 4.9}, "plasmonic_quality_−ε1/ε2_at_633_nm": 0.71, "colour_CIELAB": {"L*": 86, "a*": 0, "b*": 4, "C*": 4}, "sunlight_absorbed_by_an_opaque_piece_percent": 29, "daylight_through_a_10_nm_film_percent": 22, "width_of_hyperbolic_range_eV": 0.0, "absorption_of_a_small_sphere_in_water_um2_per_um3": {"400 to 700 nm": 16, "700 to 1350 nm": 3.2}, "mean_interband_ε2_from_800_to_2500_nm": 55}, "ground_state": {"method": "r²SCAN", "program": "dft", "energy_above_hull_meV_per_atom": 69, "magnetic_order": "none"}, "notes_on_the_results": {"notes": ["The free electrons' plasma energy is 4.97 eV (5.3 at 15° from c, 5.2 along b and 4.4 at 21° from a). The plasmon is given for light polarised in the direction in which the crystal conducts best. With the transitions between bands, the lowest plasmon lies at 10.67 eV, where that polarisation's ε₁ rises through zero and ε₂, with the free electrons' part, is 1.7.", "For light polarised in the direction in which the crystal conducts best, the ε₂ of the transitions between bands is already over 1 at 0.3 eV, the lowest energy that is looked at, so no onset is given. A clear window, in which it stays under 1 just above the plasmon, is looked for only where the plasmon lies under 5 eV.", "At 633 nm, depending on the polarisation, the reflectance runs from 67 to 74%, a contrast of 7 points.", "The absorption of a small sphere of it in water has no strong, clear peak between 0.5 and 5 eV, but rises to 102 μm² per μm³ by 5 eV. The sphere's plasmon needs ε₁ near −3.5 and a small ε₂."]}, "run_times": {"this_property": ["r²SCAN single point with independent-particle optics (11 atoms, 288 k-points, 144-point k-mesh for the optics, 166 bands, k·p interpolation between the k-points): 41 s on 16 vCPUs (AMD EPYC)."]}}